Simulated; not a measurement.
{"material": "amorphous La₀.₈Y₀.₂O₁.₅ on 4H-SiC", "family": "amorphous insulators on GaN and silicon carbide", "design": {"channel": "4H-SiC", "host": "La", "guest": "Y", "share": 0.2, "nitrogen": 0}, "what": "one periodic stack of amorphous La₀.₈Y₀.₂O₁.₅ and 4H-SiC(0001), with two interfaces", "formula": "La27Y7C120H24O63Si120", "method": "Quenched from the melt with the learned potential PET-MAD, and partly relaxed in r²SCAN with the channel's inner planes held. The barriers use this stack's line-up, HSE06 edges for the channel, and dielectric-dependent PBE0 edges for the vibrating glass. The channel is two mirrored halves, whose backs are capped with hydrogen and face each other across a gap.", "check_against_measurements": {"summary": "Barriers for holes were compared with 18 photoemission values from three groups, mostly of simple oxides on GaN. A change of insulator within one group's values was 0.63 eV off, against 1.03 eV for predicting no change, but among the metal oxides alone it was hardly better than predicting no change. Barriers for electrons failed the same check (1.6 eV off, no better than no change), and oxynitrides, the interface's own dipole and the other properties are unchecked.", "properties": {"barrier for holes": {"bar": "missed, with an error in a change of 0.63 eV, where 0.5 was allowed and predicting no change gives 1.03", "least_change_taken_as_resolved": "0.65 eV"}}, "failed": {"barrier for electrons": "an error in a change of 1.63 eV, against a bar of 0.50 and 1.60 for predicting no change"}}, "known_limit": "Against 12 measured cases on GaN and SiC, ten of this method's conduction edges were within about 0.8 eV, as often high as low. MgO's was about 3 eV too low, and that of an oxide of Al and Ti 1.5 eV too high. So a change in the barrier for electrons between insulators was no better than predicting none.", "caveats": ["By our own rule, a cell is partly crystallised if its cations' strongest Bragg peak is over half a perfect crystal's. Glassy ones have 0.15 to 0.4 of it, and some lie between.", "The hybrid's gaps of these glasses can miss those of real films by about 2 eV either way. Silica's is 9.9 eV against a measured 8.9 (Afanas'ev and Stesmans, 2000), and MgO's barriers on GaN are 2.3 eV for holes and 0.1 for electrons, against a measured 1.2 and 2.8 (Supardan and colleagues, 2019)."], "caution": "Some of these results are doubtful; see the notes after them.", "quench_ps": 13.8, "partly_crystallised": false, "strongest_bragg_peak_of_the_cations": 0.383, "barriers_ev": {"electrons": -0.232, "holes": 2.319}, "r2scan_gap_at_one_k_point_ev": 1.158, "largest_force_left_ev_angstrom": 0.108, "structure_from_learned_potential": {"lattice_angstrom": [[9.228, 5.328, 0.0], [-9.228, 5.328, 0.0], [0.0, 0.0, 45.937]], "sites_fractional": [["Si", 0.9987, 0.5027, 0.5962], ["Si", 0.1677, 0.832, 0.5978], ["Si", 0.9986, 0.0045, 0.5975], ["Si", 0.1653, 0.337, 0.5989], ["Si", 0.3371, 0.6676, 0.5965], ["Si", 0.3336, 0.1684, 0.5986], ["Si", 0.5015, 0.5038, 0.5961], ["Si", 0.6669, 0.8357, 0.5912], ["Si", 0.4998, 0.9997, 0.5968], ["Si", 0.6665, 0.3342, 0.5969], ["Si", 0.8333, 0.6708, 0.5981], ["Si", 0.8294, 0.1677, 0.5974], ["C", 0.1687, 0.6675, 0.5828], ["C", 0.3326, 0.001, 0.5837], ["C", 0.1669, 0.1698, 0.5842], ["C", 0.3326, 0.4996, 0.5829], ["C", 0.4996, 0.8346, 0.5816], ["C", 0.4994, 0.3343, 0.5834], ["C", 0.6685, 0.6686, 0.5819], ["C", 0.8343, 0.0042, 0.5822], ["C", 0.6652, 0.1674, 0.5827], ["C", 0.832, 0.5034, 0.583], ["C", 0.0008, 0.8364, 0.5841], ["C", 0.9982, 0.3341, 0.5835], ["Si", 0.167, 0.6668, 0.542], ["Si", 0.3329, 0.0004, 0.5424], ["Si", 0.167, 0.1674, 0.5427], ["Si", 0.3324, 0.4991, 0.5421], ["Si", 0.4997, 0.8335, 0.541], ["Si", 0.4994, 0.3329, 0.5423], ["Si", 0.6673, 0.6668, 0.5412], ["Si", 0.8337, 0.0009, 0.5413], ["Si", 0.6665, 0.1671, 0.542], ["Si", 0.833, 0.5007, 0.5421], ["Si", 0.0003, 0.8338, 0.5426], ["Si", 0.9998, 0.3333, 0.5424], ["C", 0.1667, 0.5, 0.5282], ["C", 0.3333, 0.8333, 0.5282], ["C", 0.1667, 1.0, 0.5282], ["C", 0.3333, 0.3333, 0.5282], ["C", 0.5, 0.6667, 0.5282], ["C", 0.5, 0.1667, 0.5282], ["C", 0.6667, 0.5, 0.5282], ["C", 0.8333, 0.8333, 0.5282], ["C", 0.6667, 1.0, 0.5282], ["C", 0.8333, 0.3333, 0.5282], ["C", 0.0, 0.6667, 0.5282], ["C", 0.0, 0.1667, 0.5282], ["Si", 0.1667, 0.5, 0.4869], ["Si", 0.3333, 0.8333, 0.4869], ["Si", 0.1667, 1.0, 0.4869], ["Si", 0.3333, 0.3333, 0.4869], ["Si", 0.5, 0.6667, 0.4869], ["Si", 0.5, 0.1667, 0.4869], ["Si", 0.6667, 0.5, 0.4869], ["Si", 0.8333, 0.8333, 0.4869], ["Si", 0.6667, 1.0, 0.4869], ["Si", 0.8333, 0.3333, 0.4869], ["Si", 0.0, 0.6667, 0.4869], ["Si", 0.0, 0.1667, 0.4869], ["C", 0.1667, 0.6667, 0.4732], ["C", 0.3333, 0.0, 0.4732], ["C", 0.1667, 0.1667, 0.4732], ["C", 0.3333, 0.5, 0.4732], ["C", 0.5, 0.8333, 0.4732], ["C", 0.5, 0.3333, 0.4732], ["C", 0.6667, 0.6667, 0.4732], ["C", 0.8333, 0.0, 0.4732], ["C", 0.6667, 0.1667, 0.4732], ["C", 0.8333, 0.5, 0.4732], ["C", 0.0, 0.8333, 0.4732], ["C", 0.0, 0.3333, 0.4732], ["Si", 0.1667, 0.6667, 0.4321], ["Si", 0.3333, 0.0, 0.4321], ["Si", 0.1667, 0.1667, 0.4321], ["Si", 0.3333, 0.5, 0.4321], ["Si", 0.5, 0.8333, 0.4321], ["Si", 0.5, 0.3333, 0.4321], ["Si", 0.6667, 0.6667, 0.4321], ["Si", 0.8333, 0.0, 0.4321], ["Si", 0.6667, 0.1667, 0.4321], ["Si", 0.8333, 0.5, 0.4321], ["Si", 0.0, 0.8333, 0.4321], ["Si", 0.0, 0.3333, 0.4321], ["C", 1.0, 0.5, 0.4185], ["C", 0.1667, 0.8333, 0.4185], ["C", 0.0, 0.0, 0.4185], ["C", 0.1667, 0.3333, 0.4185], ["C", 0.3333, 0.6667, 0.4185], ["C", 0.3333, 0.1667, 0.4185], ["C", 0.5, 0.5, 0.4185], ["C", 0.6667, 0.8333, 0.4185], ["C", 0.5, 1.0, 0.4185], ["C", 0.6667, 0.3333, 0.4185], ["C", 0.8333, 0.6667, 0.4185], ["C", 0.8333, 0.1667, 0.4185], ["Si", 1.0, 0.5, 0.3773], ["Si", 0.1667, 0.8333, 0.3773], ["Si", 0.0, 0.0, 0.3773], ["Si", 0.1667, 0.3333, 0.3773], ["Si", 0.3333, 0.6667, 0.3773], ["Si", 0.3333, 0.1667, 0.3773], ["Si", 0.5, 0.5, 0.3773], ["Si", 0.6667, 0.8333, 0.3773], ["Si", 0.5, 1.0, 0.3773], ["Si", 0.6667, 0.3333, 0.3773], ["Si", 0.8333, 0.6667, 0.3773], ["Si", 0.8333, 0.1667, 0.3773], ["C", 0.1667, 0.6667, 0.3636], ["C", 0.3333, 0.0, 0.3636], ["C", 0.1667, 0.1667, 0.3636], ["C", 0.3333, 0.5, 0.3636], ["C", 0.5, 0.8333, 0.3636], ["C", 0.5, 0.3333, 0.3636], ["C", 0.6667, 0.6667, 0.3636], ["C", 0.8333, 0.0, 0.3636], ["C", 0.6667, 0.1667, 0.3636], ["C", 0.8333, 0.5, 0.3636], ["C", 0.0, 0.8333, 0.3636], ["C", 0.0, 0.3333, 0.3636], ["H", 0.1667, 0.6667, 0.3403], ["H", 0.3333, 0.0, 0.3403], ["H", 0.1667, 0.1667, 0.3403], ["H", 0.3333, 0.5, 0.3403], ["H", 0.5, 0.8333, 0.3403], ["H", 0.5, 0.3333, 0.3403], ["H", 0.6667, 0.6667, 0.3403], ["H", 0.8333, 0.0, 0.3403], ["H", 0.6667, 0.1667, 0.3403], ["H", 0.8333, 0.5, 0.3403], ["H", 0.0, 0.8333, 0.3403], ["H", 0.0, 0.3333, 0.3403], ["Si", 0.0035, 0.4947, 0.0005], ["Si", 0.1662, 0.8334, 0.998], ["Si", 0.9952, 0.9994, 0.9993], ["Si", 0.1683, 0.3329, 0.9995], ["Si", 0.3338, 0.6687, 0.9988], ["Si", 0.3309, 0.1656, 0.0009], ["Si", 0.502, 0.498, 0.9982], ["Si", 0.659, 0.8336, 0.9993], ["Si", 0.5009, 0.011, 0.0005], ["Si", 0.6775, 0.3402, 0.0001], ["Si", 0.8334, 0.6702, 0.9984], ["Si", 0.8267, 0.1618, 0.0013], ["C", 0.1672, 0.6671, 0.0127], ["C", 0.3295, 0.9989, 0.0137], ["C", 0.164, 0.1657, 0.0135], ["C", 0.3354, 0.5012, 0.0124], ["C", 0.4969, 0.8377, 0.0131], ["C", 0.5029, 0.3333, 0.0128], ["C", 0.6653, 0.6674, 0.0122], ["C", 0.8287, 0.996, 0.0136], ["C", 0.6677, 0.1712, 0.0149], ["C", 0.8401, 0.5068, 0.0134], ["C", 0.0003, 0.8348, 0.0124], ["C", 0.9994, 0.328, 0.014], ["Si", 0.1669, 0.6672, 0.0543], ["Si", 0.3322, 0.9992, 0.0548], ["Si", 0.1658, 0.1664, 0.0547], ["Si", 0.3339, 0.5003, 0.0542], ["Si", 0.4993, 0.834, 0.0545], ["Si", 0.5007, 0.3336, 0.0544], ["Si", 0.6664, 0.6667, 0.0541], ["Si", 0.8324, 0.9989, 0.0548], ["Si", 0.6667, 0.1675, 0.0553], ["Si", 0.8347, 0.5016, 0.0546], ["Si", 0.0002, 0.8334, 0.0542], ["Si", 0.0001, 0.3323, 0.055], ["C", 0.1667, 0.5, 0.0684], ["C", 0.3333, 0.8333, 0.0684], ["C", 0.1667, 1.0, 0.0684], ["C", 0.3333, 0.3333, 0.0684], ["C", 0.5, 0.6667, 0.0684], ["C", 0.5, 0.1667, 0.0684], ["C", 0.6667, 0.5, 0.0684], ["C", 0.8333, 0.8333, 0.0684], ["C", 0.6667, 1.0, 0.0684], ["C", 0.8333, 0.3333, 0.0684], ["C", 0.0, 0.6667, 0.0684], ["C", 0.0, 0.1667, 0.0684], ["Si", 0.1667, 0.5, 0.1096], ["Si", 0.3333, 0.8333, 0.1096], ["Si", 0.1667, 1.0, 0.1096], ["Si", 0.3333, 0.3333, 0.1096], ["Si", 0.5, 0.6667, 0.1096], ["Si", 0.5, 0.1667, 0.1096], ["Si", 0.6667, 0.5, 0.1096], ["Si", 0.8333, 0.8333, 0.1096], ["Si", 0.6667, 1.0, 0.1096], ["Si", 0.8333, 0.3333, 0.1096], ["Si", 0.0, 0.6667, 0.1096], ["Si", 0.0, 0.1667, 0.1096], ["C", 0.1667, 0.6667, 0.1234], ["C", 0.3333, 0.0, 0.1234], ["C", 0.1667, 0.1667, 0.1234], ["C", 0.3333, 0.5, 0.1234], ["C", 0.5, 0.8333, 0.1234], ["C", 0.5, 0.3333, 0.1234], ["C", 0.6667, 0.6667, 0.1234], ["C", 0.8333, 0.0, 0.1234], ["C", 0.6667, 0.1667, 0.1234], ["C", 0.8333, 0.5, 0.1234], ["C", 0.0, 0.8333, 0.1234], ["C", 0.0, 0.3333, 0.1234], ["Si", 0.1667, 0.6667, 0.1644], ["Si", 0.3333, 0.0, 0.1644], ["Si", 0.1667, 0.1667, 0.1644], ["Si", 0.3333, 0.5, 0.1644], ["Si", 0.5, 0.8333, 0.1644], ["Si", 0.5, 0.3333, 0.1644], ["Si", 0.6667, 0.6667, 0.1644], ["Si", 0.8333, 0.0, 0.1644], ["Si", 0.6667, 0.1667, 0.1644], ["Si", 0.8333, 0.5, 0.1644], ["Si", 0.0, 0.8333, 0.1644], ["Si", 0.0, 0.3333, 0.1644], ["C", 1.0, 0.5, 0.178], ["C", 0.1667, 0.8333, 0.178], ["C", 0.0, 0.0, 0.178], ["C", 0.1667, 0.3333, 0.178], ["C", 0.3333, 0.6667, 0.178], ["C", 0.3333, 0.1667, 0.178], ["C", 0.5, 0.5, 0.178], ["C", 0.6667, 0.8333, 0.178], ["C", 0.5, 1.0, 0.178], ["C", 0.6667, 0.3333, 0.178], ["C", 0.8333, 0.6667, 0.178], ["C", 0.8333, 0.1667, 0.178], ["Si", 1.0, 0.5, 0.2192], ["Si", 0.1667, 0.8333, 0.2192], ["Si", 0.0, 0.0, 0.2192], ["Si", 0.1667, 0.3333, 0.2192], ["Si", 0.3333, 0.6667, 0.2192], ["Si", 0.3333, 0.1667, 0.2192], ["Si", 0.5, 0.5, 0.2192], ["Si", 0.6667, 0.8333, 0.2192], ["Si", 0.5, 1.0, 0.2192], ["Si", 0.6667, 0.3333, 0.2192], ["Si", 0.8333, 0.6667, 0.2192], ["Si", 0.8333, 0.1667, 0.2192], ["C", 0.1667, 0.6667, 0.233], ["C", 0.3333, 0.0, 0.233], ["C", 0.1667, 0.1667, 0.233], ["C", 0.3333, 0.5, 0.233], ["C", 0.5, 0.8333, 0.233], ["C", 0.5, 0.3333, 0.233], ["C", 0.6667, 0.6667, 0.233], ["C", 0.8333, 0.0, 0.233], ["C", 0.6667, 0.1667, 0.233], ["C", 0.8333, 0.5, 0.233], ["C", 0.0, 0.8333, 0.233], ["C", 0.0, 0.3333, 0.233], ["H", 0.1667, 0.6667, 0.2563], ["H", 0.3333, 0.0, 0.2563], ["H", 0.1667, 0.1667, 0.2563], ["H", 0.3333, 0.5, 0.2563], ["H", 0.5, 0.8333, 0.2563], ["H", 0.5, 0.3333, 0.2563], ["H", 0.6667, 0.6667, 0.2563], ["H", 0.8333, 0.0, 0.2563], ["H", 0.6667, 0.1667, 0.2563], ["H", 0.8333, 0.5, 0.2563], ["H", 0.0, 0.8333, 0.2563], ["H", 0.0, 0.3333, 0.2563], ["La", 0.2617, 0.8556, 0.7315], ["O", 0.552, 0.5881, 0.8917], ["O", 0.4061, 0.0277, 0.9073], ["La", 0.2428, 0.8593, 0.8713], ["O", 0.4812, 0.7189, 0.8135], ["O", 0.5035, 0.04, 0.9655], ["Y", 0.828, 0.5063, 0.6626], ["O", 0.708, 0.8046, 0.7471], ["La", 0.892, 0.7707, 0.7283], ["La", 0.9793, 0.6155, 0.9345], ["O", 0.8239, 0.6757, 0.6337], ["O", 0.1627, 0.8312, 0.9615], ["O", 0.4881, 0.8931, 0.7459], ["O", 0.0873, 0.4806, 0.7815], ["La", 0.6149, 0.3707, 0.7786], ["O", 0.8343, 0.679, 0.9621], ["La", 0.1703, 0.2162, 0.7393], ["O", 0.006, 0.6844, 0.6955], ["Y", 0.9803, 0.2095, 0.6667], ["Y", 0.0241, 0.6405, 0.8018], ["La", 0.9708, 0.2508, 0.9349], ["O", 0.2437, 0.422, 0.8508], ["O", 0.2071, 0.0632, 0.8522], ["O", 0.4917, 0.9533, 0.8497], ["La", 0.186, 0.6301, 0.6645], ["O", 0.1185, 0.2114, 0.794], ["O", 0.6363, 0.9272, 0.9017], ["O", 0.8704, 0.4521, 0.8309], ["La", 0.182, 0.0233, 0.799], ["La", 0.6638, 0.1397, 0.8756], ["O", 0.3535, 0.6745, 0.6313], ["O", 0.5026, 0.9879, 0.6315], ["O", 0.9596, 0.8121, 0.8144], ["La", 0.4259, 0.3806, 0.6687], ["O", 0.6081, 0.3301, 0.88], ["O", 0.7377, 0.2467, 0.7619], ["O", 0.955, 0.3904, 0.6839], ["O", 0.7052, 0.358, 0.9649], ["La", 0.3849, 0.3098, 0.8628], ["O", 0.9836, 0.0099, 0.6328], ["O", 0.3446, 0.001, 0.6923], ["O", 0.5055, 0.4896, 0.9621], ["O", 0.3987, 0.4336, 0.7581], ["Y", 0.4557, 0.8738, 0.9347], ["O", 0.9653, 0.0492, 0.9063], ["La", 0.7017, 0.8238, 0.6595], ["La", 0.1621, 0.0294, 0.9296], ["O", 0.9596, 0.2148, 0.7381], ["O", 0.3283, 0.7059, 0.8981], ["La", 0.7555, 0.5716, 0.8605], ["O", 0.8608, 0.5753, 0.7622], ["O", 0.1666, 0.8224, 0.6332], ["La", 0.4823, 0.9424, 0.7982], ["O", 0.9843, 0.9989, 0.9632], ["La", 0.2937, 0.4833, 0.8019], ["Y", 0.0466, 0.4468, 0.8603], ["Y", 0.5129, 0.7486, 0.8663], ["O", 0.1599, 0.3433, 0.6345], ["O", 0.232, 0.6242, 0.7175], ["O", 0.9982, 0.782, 0.8955], ["O", 0.6389, 0.833, 0.9633], ["O", 0.338, 0.6723, 0.9628], ["O", 0.5369, 0.6342, 0.6888], ["O", 0.1128, 0.9734, 0.7451], ["O", 0.0131, 0.4751, 0.9652], ["O", 0.6005, 0.5029, 0.8205], ["La", 0.9639, 0.4455, 0.7328], ["O", 0.1797, 0.2174, 0.6894], ["O", 0.4399, 0.1534, 0.7964], ["O", 0.7174, 0.0288, 0.6901], ["O", 0.6695, 0.3325, 0.6322], ["O", 0.3229, 0.1621, 0.9653], ["O", 0.1616, 0.6641, 0.8408], ["La", 0.5808, 0.1329, 0.6699], ["O", 0.8995, 0.8989, 0.688], ["O", 0.2312, 0.8357, 0.7841], ["O", 0.1734, 0.3324, 0.9634], ["La", 0.3565, 0.5068, 0.9293], ["O", 0.7418, 0.8057, 0.8522], ["Y", 0.7289, 0.0302, 0.7385], ["La", 0.1347, 0.9721, 0.6662], ["La", 0.9609, 0.0149, 0.8583], ["O", 0.7343, 0.9978, 0.7912], ["O", 0.6311, 0.3782, 0.6887], ["La", 0.7762, 0.8269, 0.9282], ["O", 0.9439, 0.4158, 0.9019], ["O", 0.3116, 0.2752, 0.9093], ["O", 0.517, 0.5241, 0.6308], ["O", 0.891, 0.1973, 0.8509], ["O", 0.3342, 0.1701, 0.6343], ["O", 0.82, 0.1536, 0.6325], ["La", 0.4597, 0.6541, 0.732], ["La", 0.5225, 0.2648, 0.9351], ["O", 0.807, 0.1465, 0.966], ["La", 0.7186, 0.77, 0.8003], ["La", 0.903, 0.2391, 0.7979], ["O", 0.995, 0.5115, 0.6313]]}, "structure_after_r2scan": {"lattice_angstrom": [[9.228, 5.328, 0.0], [-9.228, 5.328, 0.0], [0.0, 0.0, 45.937]], "sites_fractional": [["Si", 0.999, 0.5001, 0.5959], ["Si", 0.1681, 0.829, 0.5975], ["Si", 0.9997, 0.001, 0.598], ["Si", 0.1648, 0.3358, 0.5989], ["Si", 0.3378, 0.6665, 0.5964], ["Si", 0.3315, 0.1641, 0.5981], ["Si", 0.4989, 0.5003, 0.5966], ["Si", 0.6658, 0.8348, 0.5867], ["Si", 0.4997, 0.0002, 0.5967], ["Si", 0.6649, 0.3321, 0.5973], ["Si", 0.8352, 0.6676, 0.5979], ["Si", 0.8287, 0.1673, 0.5974], ["C", 0.1688, 0.6651, 0.5828], ["C", 0.3323, 0.9987, 0.5834], ["C", 0.1655, 0.1679, 0.5845], ["C", 0.3324, 0.4982, 0.5831], ["C", 0.4992, 0.8343, 0.5815], ["C", 0.4984, 0.3325, 0.5837], ["C", 0.668, 0.6674, 0.5828], ["C", 0.8342, 0.0021, 0.5829], ["C", 0.6651, 0.1669, 0.5828], ["C", 0.8315, 0.5007, 0.5832], ["C", 0.0009, 0.8342, 0.5842], ["C", 0.9979, 0.3319, 0.5835], ["Si", 0.1669, 0.666, 0.542], ["Si", 0.3331, 0.0003, 0.5424], ["Si", 0.1669, 0.167, 0.5428], ["Si", 0.3318, 0.4983, 0.5422], ["Si", 0.4988, 0.8335, 0.5404], ["Si", 0.4989, 0.3323, 0.5424], ["Si", 0.667, 0.6659, 0.5408], ["Si", 0.8345, 0.0014, 0.5409], ["Si", 0.6664, 0.1675, 0.542], ["Si", 0.8332, 0.5002, 0.5421], ["Si", 0.0009, 0.8336, 0.5426], ["Si", 0.9997, 0.3332, 0.5423], ["C", 0.1667, 0.5, 0.5282], ["C", 0.3333, 0.8333, 0.5282], ["C", 0.1667, 1.0, 0.5282], ["C", 0.3333, 0.3333, 0.5282], ["C", 0.5, 0.6667, 0.5282], ["C", 0.5, 0.1667, 0.5282], ["C", 0.6667, 0.5, 0.5282], ["C", 0.8333, 0.8333, 0.5282], ["C", 0.6667, 1.0, 0.5282], ["C", 0.8333, 0.3333, 0.5282], ["C", 0.0, 0.6667, 0.5282], ["C", 0.0, 0.1667, 0.5282], ["Si", 0.1667, 0.5, 0.4869], ["Si", 0.3333, 0.8333, 0.4869], ["Si", 0.1667, 1.0, 0.4869], ["Si", 0.3333, 0.3333, 0.4869], ["Si", 0.5, 0.6667, 0.4869], ["Si", 0.5, 0.1667, 0.4869], ["Si", 0.6667, 0.5, 0.4869], ["Si", 0.8333, 0.8333, 0.4869], ["Si", 0.6667, 1.0, 0.4869], ["Si", 0.8333, 0.3333, 0.4869], ["Si", 0.0, 0.6667, 0.4869], ["Si", 0.0, 0.1667, 0.4869], ["C", 0.1667, 0.6667, 0.4732], ["C", 0.3333, 0.0, 0.4732], ["C", 0.1667, 0.1667, 0.4732], ["C", 0.3333, 0.5, 0.4732], ["C", 0.5, 0.8333, 0.4732], ["C", 0.5, 0.3333, 0.4732], ["C", 0.6667, 0.6667, 0.4732], ["C", 0.8333, 0.0, 0.4732], ["C", 0.6667, 0.1667, 0.4732], ["C", 0.8333, 0.5, 0.4732], ["C", 0.0, 0.8333, 0.4732], ["C", 0.0, 0.3333, 0.4732], ["Si", 0.1667, 0.6667, 0.4321], ["Si", 0.3333, 0.0, 0.4321], ["Si", 0.1667, 0.1667, 0.4321], ["Si", 0.3333, 0.5, 0.4321], ["Si", 0.5, 0.8333, 0.4321], ["Si", 0.5, 0.3333, 0.4321], ["Si", 0.6667, 0.6667, 0.4321], ["Si", 0.8333, 0.0, 0.4321], ["Si", 0.6667, 0.1667, 0.4321], ["Si", 0.8333, 0.5, 0.4321], ["Si", 0.0, 0.8333, 0.4321], ["Si", 0.0, 0.3333, 0.4321], ["C", 1.0, 0.5, 0.4185], ["C", 0.1667, 0.8333, 0.4185], ["C", 0.0, 0.0, 0.4185], ["C", 0.1667, 0.3333, 0.4185], ["C", 0.3333, 0.6667, 0.4185], ["C", 0.3333, 0.1667, 0.4185], ["C", 0.5, 0.5, 0.4185], ["C", 0.6667, 0.8333, 0.4185], ["C", 0.5, 1.0, 0.4185], ["C", 0.6667, 0.3333, 0.4185], ["C", 0.8333, 0.6667, 0.4185], ["C", 0.8333, 0.1667, 0.4185], ["Si", 1.0, 0.5, 0.3773], ["Si", 0.1667, 0.8333, 0.3773], ["Si", 0.0, 0.0, 0.3773], ["Si", 0.1667, 0.3333, 0.3773], ["Si", 0.3333, 0.6667, 0.3773], ["Si", 0.3333, 0.1667, 0.3773], ["Si", 0.5, 0.5, 0.3773], ["Si", 0.6667, 0.8333, 0.3773], ["Si", 0.5, 1.0, 0.3773], ["Si", 0.6667, 0.3333, 0.3773], ["Si", 0.8333, 0.6667, 0.3773], ["Si", 0.8333, 0.1667, 0.3773], ["C", 0.1667, 0.6667, 0.3636], ["C", 0.3333, 0.0, 0.3636], ["C", 0.1667, 0.1667, 0.3636], ["C", 0.3333, 0.5, 0.3636], ["C", 0.5, 0.8333, 0.3636], ["C", 0.5, 0.3333, 0.3636], ["C", 0.6667, 0.6667, 0.3636], ["C", 0.8333, 0.0, 0.3636], ["C", 0.6667, 0.1667, 0.3636], ["C", 0.8333, 0.5, 0.3636], ["C", 0.0, 0.8333, 0.3636], ["C", 0.0, 0.3333, 0.3636], ["H", 0.1667, 0.6667, 0.3403], ["H", 0.3333, 0.0, 0.3403], ["H", 0.1667, 0.1667, 0.3403], ["H", 0.3333, 0.5, 0.3403], ["H", 0.5, 0.8333, 0.3403], ["H", 0.5, 0.3333, 0.3403], ["H", 0.6667, 0.6667, 0.3403], ["H", 0.8333, 0.0, 0.3403], ["H", 0.6667, 0.1667, 0.3403], ["H", 0.8333, 0.5, 0.3403], ["H", 0.0, 0.8333, 0.3403], ["H", 0.0, 0.3333, 0.3403], ["Si", 0.0067, 0.4958, 0.0012], ["Si", 0.165, 0.8289, 0.9988], ["Si", 0.9973, 0.9997, 0.9998], ["Si", 0.1684, 0.332, 0.0003], ["Si", 0.335, 0.6665, 0.9991], ["Si", 0.3293, 0.1622, 0.0011], ["Si", 0.5019, 0.4969, 0.9987], ["Si", 0.6622, 0.8334, 0.9992], ["Si", 0.5005, 0.0078, 0.0006], ["Si", 0.6774, 0.3395, 0.0002], ["Si", 0.8341, 0.6697, 0.9993], ["Si", 0.828, 0.1629, 0.0014], ["C", 0.1693, 0.666, 0.0135], ["C", 0.3298, 0.9966, 0.0139], ["C", 0.165, 0.1653, 0.014], ["C", 0.3358, 0.4999, 0.0129], ["C", 0.4989, 0.8364, 0.013], ["C", 0.5024, 0.3313, 0.0127], ["C", 0.6656, 0.6666, 0.0125], ["C", 0.8303, 0.9967, 0.0137], ["C", 0.6674, 0.1701, 0.0147], ["C", 0.8406, 0.5054, 0.0135], ["C", 0.0007, 0.8342, 0.013], ["C", 0.9998, 0.3279, 0.0144], ["Si", 0.1675, 0.6671, 0.0546], ["Si", 0.3322, 0.9987, 0.0548], ["Si", 0.1659, 0.1662, 0.0549], ["Si", 0.3339, 0.5001, 0.0543], ["Si", 0.4996, 0.8338, 0.0544], ["Si", 0.5005, 0.3329, 0.0544], ["Si", 0.6664, 0.6667, 0.0542], ["Si", 0.8326, 0.9989, 0.0547], ["Si", 0.6666, 0.1674, 0.0552], ["Si", 0.8348, 0.5013, 0.0547], ["Si", 0.0002, 0.8335, 0.0543], ["Si", 1.0, 0.332, 0.0551], ["C", 0.1667, 0.5, 0.0684], ["C", 0.3333, 0.8333, 0.0684], ["C", 0.1667, 1.0, 0.0684], ["C", 0.3333, 0.3333, 0.0684], ["C", 0.5, 0.6667, 0.0684], ["C", 0.5, 0.1667, 0.0684], ["C", 0.6667, 0.5, 0.0684], ["C", 0.8333, 0.8333, 0.0684], ["C", 0.6667, 1.0, 0.0684], ["C", 0.8333, 0.3333, 0.0684], ["C", 0.0, 0.6667, 0.0684], ["C", 0.0, 0.1667, 0.0684], ["Si", 0.1667, 0.5, 0.1096], ["Si", 0.3333, 0.8333, 0.1096], ["Si", 0.1667, 1.0, 0.1096], ["Si", 0.3333, 0.3333, 0.1096], ["Si", 0.5, 0.6667, 0.1096], ["Si", 0.5, 0.1667, 0.1096], ["Si", 0.6667, 0.5, 0.1096], ["Si", 0.8333, 0.8333, 0.1096], ["Si", 0.6667, 1.0, 0.1096], ["Si", 0.8333, 0.3333, 0.1096], ["Si", 0.0, 0.6667, 0.1096], ["Si", 0.0, 0.1667, 0.1096], ["C", 0.1667, 0.6667, 0.1234], ["C", 0.3333, 0.0, 0.1234], ["C", 0.1667, 0.1667, 0.1234], ["C", 0.3333, 0.5, 0.1234], ["C", 0.5, 0.8333, 0.1234], ["C", 0.5, 0.3333, 0.1234], ["C", 0.6667, 0.6667, 0.1234], ["C", 0.8333, 0.0, 0.1234], ["C", 0.6667, 0.1667, 0.1234], ["C", 0.8333, 0.5, 0.1234], ["C", 0.0, 0.8333, 0.1234], ["C", 0.0, 0.3333, 0.1234], ["Si", 0.1667, 0.6667, 0.1644], ["Si", 0.3333, 0.0, 0.1644], ["Si", 0.1667, 0.1667, 0.1644], ["Si", 0.3333, 0.5, 0.1644], ["Si", 0.5, 0.8333, 0.1644], ["Si", 0.5, 0.3333, 0.1644], ["Si", 0.6667, 0.6667, 0.1644], ["Si", 0.8333, 0.0, 0.1644], ["Si", 0.6667, 0.1667, 0.1644], ["Si", 0.8333, 0.5, 0.1644], ["Si", 0.0, 0.8333, 0.1644], ["Si", 0.0, 0.3333, 0.1644], ["C", 1.0, 0.5, 0.178], ["C", 0.1667, 0.8333, 0.178], ["C", 0.0, 0.0, 0.178], ["C", 0.1667, 0.3333, 0.178], ["C", 0.3333, 0.6667, 0.178], ["C", 0.3333, 0.1667, 0.178], ["C", 0.5, 0.5, 0.178], ["C", 0.6667, 0.8333, 0.178], ["C", 0.5, 1.0, 0.178], ["C", 0.6667, 0.3333, 0.178], ["C", 0.8333, 0.6667, 0.178], ["C", 0.8333, 0.1667, 0.178], ["Si", 1.0, 0.5, 0.2192], ["Si", 0.1667, 0.8333, 0.2192], ["Si", 0.0, 0.0, 0.2192], ["Si", 0.1667, 0.3333, 0.2192], ["Si", 0.3333, 0.6667, 0.2192], ["Si", 0.3333, 0.1667, 0.2192], ["Si", 0.5, 0.5, 0.2192], ["Si", 0.6667, 0.8333, 0.2192], ["Si", 0.5, 1.0, 0.2192], ["Si", 0.6667, 0.3333, 0.2192], ["Si", 0.8333, 0.6667, 0.2192], ["Si", 0.8333, 0.1667, 0.2192], ["C", 0.1667, 0.6667, 0.233], ["C", 0.3333, 0.0, 0.233], ["C", 0.1667, 0.1667, 0.233], ["C", 0.3333, 0.5, 0.233], ["C", 0.5, 0.8333, 0.233], ["C", 0.5, 0.3333, 0.233], ["C", 0.6667, 0.6667, 0.233], ["C", 0.8333, 0.0, 0.233], ["C", 0.6667, 0.1667, 0.233], ["C", 0.8333, 0.5, 0.233], ["C", 0.0, 0.8333, 0.233], ["C", 0.0, 0.3333, 0.233], ["H", 0.1667, 0.6667, 0.2563], ["H", 0.3333, 0.0, 0.2563], ["H", 0.1667, 0.1667, 0.2563], ["H", 0.3333, 0.5, 0.2563], ["H", 0.5, 0.8333, 0.2563], ["H", 0.5, 0.3333, 0.2563], ["H", 0.6667, 0.6667, 0.2563], ["H", 0.8333, 0.0, 0.2563], ["H", 0.6667, 0.1667, 0.2563], ["H", 0.8333, 0.5, 0.2563], ["H", 0.0, 0.8333, 0.2563], ["H", 0.0, 0.3333, 0.2563], ["La", 0.2709, 0.8308, 0.7297], ["O", 0.5688, 0.5989, 0.8987], ["O", 0.4097, 0.0103, 0.9068], ["La", 0.2368, 0.8214, 0.8734], ["O", 0.4782, 0.6876, 0.8144], ["O", 0.5021, 0.0313, 0.9653], ["Y", 0.8389, 0.5007, 0.6626], ["O", 0.7115, 0.7699, 0.747], ["La", 0.8967, 0.7352, 0.7288], ["La", 0.9305, 0.558, 0.9353], ["O", 0.8246, 0.6669, 0.6336], ["O", 0.1561, 0.8184, 0.9628], ["O", 0.4934, 0.8602, 0.7451], ["O", 0.0989, 0.4473, 0.7856], ["La", 0.6384, 0.3328, 0.7848], ["O", 0.8343, 0.6758, 0.9631], ["La", 0.1802, 0.1862, 0.7389], ["O", 0.0249, 0.6628, 0.6957], ["Y", 0.9793, 0.1797, 0.6652], ["Y", 0.0256, 0.6034, 0.8005], ["La", 0.974, 0.2102, 0.9351], ["O", 0.2419, 0.3865, 0.8533], ["O", 0.2004, 0.0224, 0.8528], ["O", 0.4868, 0.9211, 0.8497], ["La", 0.188, 0.5804, 0.6637], ["O", 0.129, 0.1747, 0.7951], ["O", 0.644, 0.9191, 0.9012], ["O", 0.8258, 0.4031, 0.8221], ["La", 0.1828, 0.9833, 0.7994], ["La", 0.6595, 0.1159, 0.8753], ["O", 0.3626, 0.6779, 0.6312], ["O", 0.5038, 0.9873, 0.6314], ["O", 0.9515, 0.7677, 0.8122], ["La", 0.4418, 0.3559, 0.6675], ["O", 0.6167, 0.3208, 0.8825], ["O", 0.7281, 0.1911, 0.7638], ["O", 0.9524, 0.3605, 0.6833], ["O", 0.7052, 0.3601, 0.9646], ["La", 0.3794, 0.2669, 0.8637], ["O", 0.9849, 0.0038, 0.6336], ["O", 0.3596, 0.9955, 0.6934], ["O", 0.5051, 0.4867, 0.9629], ["O", 0.3942, 0.4038, 0.7582], ["Y", 0.4663, 0.8631, 0.9357], ["O", 0.9646, 0.0161, 0.9051], ["La", 0.699, 0.7851, 0.659], ["La", 0.1525, 0.9892, 0.9314], ["O", 0.9658, 0.1829, 0.7405], ["O", 0.3369, 0.6885, 0.8981], ["La", 0.7664, 0.5449, 0.858], ["O", 0.8761, 0.538, 0.7601], ["O", 0.1658, 0.8147, 0.6327], ["La", 0.4895, 0.9142, 0.7977], ["O", 0.9903, 0.0021, 0.9638], ["La", 0.3073, 0.4425, 0.8035], ["Y", 0.0462, 0.4035, 0.8613], ["Y", 0.5213, 0.7316, 0.8671], ["O", 0.1587, 0.3452, 0.6348], ["O", 0.2319, 0.5861, 0.7174], ["O", 0.9942, 0.7477, 0.8987], ["O", 0.6472, 0.8334, 0.9631], ["O", 0.3437, 0.6676, 0.9632], ["O", 0.5335, 0.6046, 0.6884], ["O", 0.1195, 0.9416, 0.7447], ["O", 0.0237, 0.4815, 0.9661], ["O", 0.5799, 0.466, 0.8236], ["La", 0.9766, 0.4164, 0.7315], ["O", 0.185, 0.1986, 0.6888], ["O", 0.442, 0.1169, 0.7998], ["O", 0.7323, 0.0099, 0.6896], ["O", 0.6648, 0.3298, 0.633], ["O", 0.3159, 0.1503, 0.9656], ["O", 0.1047, 0.6159, 0.8456], ["La", 0.6033, 0.1227, 0.6697], ["O", 0.8922, 0.8492, 0.6874], ["O", 0.2355, 0.7995, 0.7842], ["O", 0.1725, 0.3296, 0.9643], ["La", 0.3536, 0.4924, 0.9299], ["O", 0.7452, 0.7733, 0.8523], ["Y", 0.7336, 0.9953, 0.738], ["La", 0.1425, 0.9529, 0.6664], ["La", 0.9593, 0.987, 0.8577], ["O", 0.7414, 0.9585, 0.7922], ["O", 0.6495, 0.3675, 0.6897], ["La", 0.7642, 0.7913, 0.9271], ["O", 0.9369, 0.3698, 0.9016], ["O", 0.3116, 0.2548, 0.9095], ["O", 0.5169, 0.52, 0.6315], ["O", 0.8888, 0.1702, 0.8496], ["O", 0.328, 0.1587, 0.6339], ["O", 0.8195, 0.1532, 0.6326], ["La", 0.4606, 0.62, 0.7325], ["La", 0.5136, 0.2436, 0.9359], ["O", 0.8103, 0.1524, 0.9661], ["La", 0.7139, 0.7332, 0.8002], ["La", 0.9114, 0.2026, 0.7964], ["O", 0.9962, 0.5047, 0.6312]]}, "definitions": "The barrier for holes is the channel's valence edge less the insulator's, and that for electrons is the insulator's conduction edge less the channel's. By our own rule, the glass's valence edge passes over one filled level for every 20 anions, which in oxides usually puts it 0.2 to 0.7 eV under the highest, and with nitrogen can put it further. Its conduction edge passes over up to as many empty levels that are spread over fewer than ten atoms.", "notes_on_the_results": {"caveats": ["Half or more of this design's stacks partly crystallised, so its mean barriers aren't those of a wholly amorphous insulator."]}, "run_times": ["r²SCAN and HSE06 on the channel's crystal (8 atoms): 8 s on 16 vCPUs (Intel Xeon).", "melt, quench and vibrations of the glass with PET-MAD, 6 runs (90 atoms): 1,531 to 1,682 s each on 4 vCPUs (AMD EPYC).", "r²SCAN relaxation of the glass in the DFT code, 6 runs (90 atoms): 115 to 492 s each on 16 vCPUs (AMD EPYC).", "levels of the glass in the DFT code, once with HSE06 and twice with dielectric-dependent PBE0, 6 runs (90 atoms): 257 to 524 s each on 16 vCPUs (AMD EPYC, Intel Xeon).", "melt and quench of the insulator on the channel with PET-MAD, 10 runs (265 atoms): 1,105 to 1,538 s each on 16 vCPUs (AMD EPYC).", "r²SCAN relaxation of the stack in the DFT code, 10 runs (361 atoms): 191 to 703 s each on 16 vCPUs (AMD EPYC, Intel Xeon)."]}